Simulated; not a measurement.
{"conductor": "W (bcc)", "boundary": "Σ61 (954)[-111] symmetric tilt boundary", "disorientation_deg": 52.7, "series": ["The resistance of grain boundaries in W (bcc): symmetric tilt about [-111]", "The resistance of the Σ61 (954)[-111] symmetric tilt boundary in cubic conductors"], "method": "Landauer transmission at zero bias between two semi-infinite perfect crystals, from plane-wave PAW DFT in our DFT code, in r²SCAN, PBEsol, LAK (the meta-GGA of Lebeda, Aschebrock and Kümmel) and PBEsol+SOC (with spin–orbit coupling), all on one structure. The junction's potential comes from a slab of 205 atoms, with about 15 Å or more of each crystal, k-points that span 38 Å or more, a Gaussian smearing of 0.1 eV and no search for lower electronic states. Each crystal's potential comes from a bulk run of its own. The plane waves fade out smoothly around 330 eV in r²SCAN, 330 eV in PBEsol, 570 eV in LAK and 330 eV in PBEsol+SOC. The conductance per area, G, is averaged over the electrons' energies at 300 K, with the atoms at rest, and is summed over 829 inequivalent k-points in r²SCAN, which the program refined. With G₁ and G₂ the perfect crystals' ballistic conductances, the specific resistance is 1/G − (1/G₁ + 1/G₂)/2, a formula that takes the arriving electrons' directions to be randomised. 1 fΩ m² is 10⁻¹⁵ Ω m². In r²SCAN, PBEsol, LAK and PBEsol+SOC we left out the program's second self-consistent run, at 300 K and on refined k-points.", "structure_found_by": "The clean boundary is flat, ordered and at 0 K. 2,242 trials on interatomic potentials, ranked by the learned potential PET-MAD, proposed its forms. r²SCAN relaxed the best in a periodic bicrystal, whose boundaries are about 17 Å apart, and this is the lowest that ended soundly, or the simplest that ties with it. It was then set between two perfect crystals at r²SCAN's lattice, which were held at the offset of that bicrystal's grains, and r²SCAN relaxed the 29 Å between them again, in a slab with about 7 Å or more of each.", "tests": "On 15 ordered grain boundaries in 11 conductors, 25 Å of each crystal in the slab changed the resistance by at most 0.5%. Relaxing a region about 10 Å thicker around each of those boundaries changed its resistance by at most 2%. As a second code, SIESTA with TBtrans repeated 200 of our smaller ordered boundaries in PBEsol, on the same structures and by the same formula. Of those, 95 had a guest, and 183 were drawn at random. It gave no result on 2 more. Our DFT code's whole resistance differed from SIESTA's by a median 1.3%, and by at most 20%.", "lab_check": "This method missed its lab check. As a share of what measured polycrystals show for each boundary crossed, which is itself uncertain by up to twofold, the median resistance of clean coincidence boundaries was about 90% in Al, 20% in Cu and 20% in Ni. Against less certain measurements it was about 50% in Au and 80% in Mo. Aluminium's coherent twin resisted 9 times as much as in its one measurement, in each of two programs. Earlier studies by this method missed too, as real boundaries in bulk metals resisted more than the calculated ones.", "doubts": ["Some of these results are doubtful; see the notes after them."], "results": {"r²SCAN": {"specific_resistance_fOhm_m2": 1.15, "conductance_per_fOhm_m2": 0.4261, "perfect_crystal's_ballistic_conductance_per_fOhm_m2": 0.836, "percent_of_channels_reflected": 49.0, "program's_estimate_of_the_k_sum's_error_in_the_conductance_percent": 0.7}, "PBEsol": {"specific_resistance_fOhm_m2": 1.08, "conductance_per_fOhm_m2": 0.4606, "perfect_crystal's_ballistic_conductance_per_fOhm_m2": 0.92, "percent_of_channels_reflected": 49.9, "program's_estimate_of_the_k_sum's_error_in_the_conductance_percent": 0.8}, "LAK": {"specific_resistance_fOhm_m2": 1.34, "conductance_per_fOhm_m2": 0.3696, "perfect_crystal's_ballistic_conductance_per_fOhm_m2": 0.73, "percent_of_channels_reflected": 49.4, "program's_estimate_of_the_k_sum's_error_in_the_conductance_percent": 0.8}, "PBEsol+SOC": {"specific_resistance_fOhm_m2": 1.29, "conductance_per_fOhm_m2": 0.3891, "perfect_crystal's_ballistic_conductance_per_fOhm_m2": 0.781, "percent_of_channels_reflected": 50.2, "program's_estimate_of_the_k_sum's_error_in_the_conductance_percent": 0.8}}, "range_across_methods_as_percent_of_their_mean": 20.7, "resistivity_that_one_such_boundary_across_a_line_every_10_nm_would_add_uOhm_cm": {"r²SCAN": 11.5, "PBEsol": 10.8, "LAK": 13.4, "PBEsol+SOC": 12.9}, "copper_calculated_likewise": {"boundary": "Σ5 (210)[001] symmetric tilt boundary", "specific_resistance_fOhm_m2": {"r²SCAN": 0.142, "PBEsol": 0.14, "LAK": 0.146}, "this_boundary's_over_that": {"r²SCAN": 8.1, "PBEsol": 7.7, "LAK": 9.2}}, "the_boundary": {"about": "In r²SCAN, for the clean boundary in the periodic bicrystal. A bond joins atoms within 3.83 Å. An atom is disturbed if its neighbours lie, as a root mean square, over a tenth of the shortest bond from their places in either grain.", "lattice_constants_A": [3.169, 3.169, 3.169], "energy_J_m2": 1.927, "excess_volume_A3_per_A2": 0.17, "repeat's_area_A2": 55.5, "the_boundary's_plane_is": "no mirror or glide plane", "disturbed_atoms_per_nm2": 27.0, "net_bonds_missing_per_nm2": 3.6, "shortest_distances_A": {"bicrystal": {"W–W": 2.53}, "bulk": {"W–W": 2.74}}}, "its_electrons": {"method": "r²SCAN", "percent_reflected_at_0.15_eV_below_the_Fermi_level_at_it_and_0.15_eV_above": [48, 49, 51], "least_and_most_Bader_charge_e": {"between_the_crystals": {"W": [-0.1, 0.05]}, "in_the_lower_crystal": {"W": 0.01}}}, "structure": {"repeat_in_the_plane_A": [[2.7444, 0.0, 0.0], [-0.9148, 20.2088, 0.0]], "lower_crystal": {"fills_the_heights_below_A": 2.549, "vectors_A": [[2.7444, 0.0, 0.0], [-0.9148, 20.2088, 0.0], [0.0, -4.4724, 0.2869]], "atoms_A": [["W", 1.323, 2.329, 8.718]]}, "atoms_between_A": [["W", -0.502, 15.409, 2.702], ["W", 2.245, 10.952, 2.986], ["W", 2.244, 6.479, 3.258], ["W", 2.236, 1.99, 3.533], ["W", 1.319, 17.718, 3.843], ["W", 1.322, 13.266, 4.141], ["W", 1.324, 8.808, 4.41], ["W", 1.324, 4.318, 4.671], ["W", 0.404, 20.027, 4.972], ["W", 0.405, 15.569, 5.299], ["W", 0.408, 11.128, 5.577], ["W", 0.411, 6.658, 5.82], ["W", 0.41, 2.147, 6.09], ["W", -0.508, 17.866, 6.443], ["W", -0.506, 13.436, 6.755], ["W", 2.242, 8.99, 6.995], ["W", 2.243, 4.492, 7.219], ["W", 2.236, -0.033, 7.54], ["W", 1.325, 15.726, 7.925], ["W", 1.327, 11.306, 8.189], ["W", 1.327, 6.838, 8.382], ["W", 1.32, 2.31, 8.619], ["W", 0.406, 18.014, 9.051], ["W", 0.413, 13.603, 9.391], ["W", 0.414, 9.17, 9.585], ["W", 0.408, 4.667, 9.752], ["W", 0.396, 0.121, 10.074], ["W", -0.503, 15.883, 10.567], ["W", -0.497, 11.478, 10.811], ["W", 2.241, 7.01, 10.943], ["W", 2.228, 2.485, 11.124], ["W", 1.325, 18.152, 11.685], ["W", 1.34, 13.771, 12.046], ["W", 1.336, 9.326, 12.182], ["W", 1.326, 4.841, 12.28], ["W", 1.296, 0.286, 12.565], ["W", 0.446, 16.049, 13.26], ["W", 0.435, 11.62, 13.439], ["W", 0.421, 7.144, 13.503], ["W", 0.396, 2.665, 13.597], ["W", -0.451, 18.311, 14.397], ["W", -0.472, 13.913, 14.723], ["W", 2.252, 9.424, 14.779], ["W", 2.226, 4.956, 14.811], ["W", 2.178, 0.485, 14.956], ["W", 1.422, 16.206, 16.014], ["W", 1.357, 11.69, 16.045], ["W", 1.329, 7.203, 16.051], ["W", 1.273, 2.76, 16.066], ["W", 0.451, 0.457, 17.276], ["W", 0.418, 4.967, 17.393], ["W", 0.446, 9.426, 17.415], ["W", 0.472, 13.939, 17.446], ["W", 0.548, 18.209, 17.802], ["W", 1.473, 2.632, 18.677], ["W", 1.425, 7.132, 18.771], ["W", 1.426, 11.609, 18.822], ["W", 1.444, 16.011, 18.999], ["W", 2.321, 0.252, 19.68], ["W", 2.343, 4.816, 19.966], ["W", -0.417, 9.307, 20.061], ["W", -0.412, 13.747, 20.197], ["W", -0.402, 18.126, 20.546], ["W", 0.534, 2.461, 21.127], ["W", 0.52, 6.986, 21.307], ["W", 0.513, 11.455, 21.434], ["W", 0.51, 15.859, 21.681], ["W", 1.426, 0.097, 22.163], ["W", 1.436, 4.645, 22.493], ["W", 1.424, 9.146, 22.656], ["W", 1.417, 13.58, 22.853], ["W", 1.42, 17.991, 23.19], ["W", 2.344, 2.287, 23.629], ["W", 2.342, 6.815, 23.864], ["W", -0.41, 11.284, 24.053], ["W", -0.411, 15.704, 24.317], ["W", 0.511, -0.053, 24.704], ["W", 0.517, 4.469, 25.029], ["W", 0.509, 8.969, 25.246], ["W", 0.502, 13.414, 25.48], ["W", 0.508, 17.846, 25.795], ["W", 1.431, 2.126, 26.16], ["W", 1.428, 6.636, 26.426], ["W", 1.42, 11.108, 26.659], ["W", 1.419, 15.547, 26.934], ["W", 1.426, 20.005, 27.27], ["W", 2.343, 4.299, 27.581], ["W", 2.337, 8.79, 27.832], ["W", -0.411, 13.245, 28.093], ["W", -0.409, 17.693, 28.394], ["W", 0.511, 1.965, 28.716], ["W", 0.509, 6.462, 28.995], ["W", 0.502, 10.933, 29.259], ["W", 0.504, 15.384, 29.539], ["W", 0.509, 19.851, 29.844], ["W", 1.425, 4.132, 30.141], ["W", 1.42, 8.613, 30.414], ["W", 1.417, 13.078, 30.694], ["W", 1.426, 17.539, 30.979], ["W", 2.345, 1.808, 31.277], ["W", 2.343, 6.289, 31.562]], "upper_crystal": {"fills_the_heights_above_A": 31.7, "vectors_A": [[-2.7444, 0.0, 0.0], [0.9148, -20.2088, 0.0], [0.0, 4.4724, 0.2869]], "atoms_A": [["W", 0.507, 17.88, 25.818]]}}, "notes_on_the_results": {"doubts": ["In the transmission's longer slab r²SCAN leaves a force of 0.12 eV/Å on a relaxed atom."]}, "run_times": ["r²SCAN relaxation between two leads, in our DFT code (149 atoms): 36 s on one H100.", "r²SCAN transmission in our DFT code (205 atoms): 608 s on one H100.", "PBEsol transmission in our DFT code (205 atoms): 491 s on one H100.", "LAK transmission in our DFT code (205 atoms): 556 s on one H100.", "PBEsol+SOC transmission in our DFT code (205 atoms): 3,049 s on one H100."]}